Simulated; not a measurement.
{"formula": "TiNb3Ir4", "space_group": "P4/mmm", "property": "phonon-limited electrical resistivity", "method": {"name": "Harmonic phonons and their coupling to the electrons by linear response in PBEsol, with spin–orbit coupling, and then the Boltzmann equation, whose result our own script scales to the converged plasma energy", "program": "dft", "known_error": "In our tests on 16 heavy metals it gave 0.6 to 1.3 times the measured resistivities, and typically 0.85 times."}, "notes": ["Its metals are perfectly ordered here, and a real alloy of them may not be. The resistivity is the ordered model's. Scattering by disorder is left out, and can far outweigh the phonons', so the disordered alloy's may be many times higher.", "The mesh of phonons stands for a supercell 14 Å wide. The electrons' smearing of 0.4 eV, with which the phonons were calculated, can hide a weak charge-density wave. For the sums over the Fermi surface, the phonons and their coupling were interpolated onto a much denser mesh.", "The resistivity that is given without an axis is the inverse of the conductivity's mean over directions, the mean free path is a mean too, and the plasma energy a root mean square.", "In our tests on 19 superconductors, which were without spin–orbit coupling, λ in PBEsol missed the value inferred from experiment by a factor of 1.4 on average.", "It's in PBEsol since we don't run r²SCAN's linear response with spin–orbit coupling."], "caution": "Some of these results are doubtful; see the notes after them.", "values": {"resistivity_300K_microohm_cm": 32, "resistivity_by_axis_300K_microohm_cm": {"a": 27, "c": 49}, "resistivity_rise_300K_percent_per_K": 0.35, "resistivity_77K_microohm_cm": 6.2, "resistivity_of_8nm_wire_along_best_of_three_axes_300K_microohm_cm": 35, "current_weighted_mean_free_path_300K_nm": 3.6, "drude_lifetime_300K_fs": 4.6, "electronic_thermal_conductivity_by_wiedemann_franz_300K_W_per_m_K": 23, "plasma_energy_eV": 5.7, "plasma_energy_by_axis_eV": {"a": 6.3, "c": 4.5}, "root_mean_square_fermi_speed_1e6_m_per_s": 0.5, "states_of_both_spins_at_fermi_level_per_eV_per_atom": 0.78, "electron_phonon_coupling_lambda": 0.97, "transport_electron_phonon_coupling": 1.04, "phonon_energy_below_which_half_of_the_transport_coupling_lies_meV": 12, "phonon_energy_below_which_half_of_the_resistivity_at_77K_lies_meV": 8.3}, "structure": {"cell": {"a": 2.889, "c": 14.958}, "sites": [["Ti", "1a", 0, 0, 0], ["Nb", "1b", 0, 0, 0.5], ["Nb", "2g", 0, 0, 0.2437], ["Ir", "2h", 0.5, 0.5, 0.1104], ["Ir", "2h", 0.5, 0.5, 0.3723]], "relaxed_in": "r²SCAN", "starting_structure": "a calculated one from the Alexandria database"}, "ground_state": {"method": "r²SCAN", "program": "dft", "energy_above_hull_meV_per_atom": 5, "magnetic_order": "none"}, "notes_on_the_results": {"notes": ["A separate calculation in r²SCAN, without spin–orbit coupling, found an imaginary harmonic phonon, of 6.1i meV. So the crystal may distort, or its softest phonons may depend much on the method or the meshes, and these values may be well off.", "The values aren't for the structure given, but for the one to which it relaxes again in PBEsol without spin–orbit coupling, where its volume is 1.8% smaller.", "In μΩ cm, the resistivity is 1207 times the transport coupling, λ_tr, over the square of the plasma energy in eV, times 0.97 for how fully 300 K excites the phonons, and times 0.87 for the rest: the current favours the states that scatter least, and the bands change within kT of the Fermi level. The rise with temperature and the value at 77 K are by Ziman's formula, which at 77 K lay 10 to 80% above the full Boltzmann equation in our tests.", "The wire is a square one along a, the best of three directions at right angles, whose walls scatter every electron diffusely. Wires in other directions may differ: in our two tests on cubic metals, they gave up to 7% more in NiAl, and about twice as much in ReO₃.", "The mean free path isn't scaled to the converged plasma energy, and its convergence with the mesh for the Fermi surface wasn't checked. With an eighth of the points on the mesh for the Fermi surface, the resistivity comes out within 1%, and the wire's differs by 1%. The full mesh's density of states is within 3% of the converged one. There were 2 runs, in which the phonons' mesh, the k-points and the Fermi surface's mesh stood for supercells of the following widths. At 11, 34 and 92 Å, the softest phonons depended much on their interpolation, and λ was 0.93. The run at 14, 29 and 115 Å gave this result. At q = (0, 0, 0.5), q = (0.5, 0, 0.5) and q = (0.5, 0.5, 0.5) in the reciprocal axes of the cell that is given, where a distortion would double the primitive cell, the phonons are merely interpolated, so an instability there could be missed. Correcting the interpolated phonons on a finer mesh of k-points moves λ by an estimated 29%, so it is rougher than usual."]}, "run_times": {"this_property": ["PBEsol single point, 2 runs (8 atoms): 7 s (64 k-points) and 19 s (864 k-points) on 4 vCPUs (Intel Xeon).", "PBEsol relaxation (8 atoms, 324 k-points, 6 steps): 22 s on 4 vCPUs (Intel Xeon).", "PBEsol relaxation (8 atoms, 864 k-points, 5 steps): 11 s on 16 vCPUs (Intel Xeon).", "PBEsol+SOC DFPT electron–phonon coupling with its ground state, Boltzmann resistivity and Eliashberg equations, 2 runs (8 atoms): 52 min (200 k-points, 25-point q-mesh, 12,800-point fine k- and q-mesh) and 70 min (432 k-points, 16-point q-mesh, 8,192-point fine k- and q-mesh) on 60 vCPUs (Intel Xeon).", "Together these used 123 vCPU-hours."]}}